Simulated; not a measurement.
{"material": "amorphous Sn₅₀In₃₀Ge₂₀ oxide", "family": "amorphous oxide semiconductors", "design": {"base": "Sn", "second": "In", "second_percent": 30, "third": "Ge", "third_percent": 20, "fourth": null, "fourth_percent": 0}, "nominal_atomic_percent": {"Ge": 7.02, "In": 10.53, "O": 64.91, "Sn": 17.54}, "method": "The learned potential PET-MAD-S 1.6 cooled 6 melts of about 98 atoms (starting temperature 3400 to 3800 K) at 76 to 84 K/ps, with its pressure corrected to DFT's, to 45% of their starting temperature, and then to 300 K in a few ps. r²SCAN+rVV10 then relaxed each glass's atoms and volume at 0 K. Springs kept the hot anions from pairing. So fast a quench leaves more disorder than a real glass has, and the composition may really crystallise or unmix. VASP then calculated the cells in r²SCAN+rVV10 at one k-point, without spin. A cell counts as relaxed if no force is over 0.15 eV/Å. A learned potential proposes how the ions follow a strain or a field, and directions in which it slides are pinned. That can leave one cell's modulus a fifth too high. The moduli are Voigt's averages, an upper bound. Neighbours are counted within 1.32 times the cation's usual distance to its three nearest anions, and their means are over the cations. The mean bond length averages each kind of bond's median. The formation energy is from the elements' crystals and molecules, whose runs had their own cutoff and k-meshes, with no correction. The electrons' responses are plain r²SCAN's. ε∞ is from our DFT code, by perturbation theory on a 3×3×3 mesh, with the cells as VASP had relaxed them. The ions' part of κ is VASP's, with Born charges from a finite field at one k-point. The spectrum is VASP's, of independent electrons on a 3×3×3 mesh, with the empty bands raised by HSE06's shift. Tauc's line is fitted where α is 30,000 to 200,000 per cm, and no gap is given where it ends well below the cells' lowest transitions. The index is at 633 nm, from our DFT code's ε∞, with that spectrum's dispersion.", "check_against_measurements": {"summary": "Against measurements on dense films and bulk glasses of oxides and oxynitrides, this method's mean error, and its root-mean-square error in a change, were: density 1% low and 5% (45 cases); Young's modulus 18% low and 21% (29 cases); index 1% high and 3% (34 cases); dielectric constant κ 3% low and 37% (76 cases); Tauc gap 13% low and 23% (31 cases, and 1 with no value). Over amorphous materials of all sorts, they were 1% high and 2% for 50 bond lengths, and 1% high and 13% for 53 coordination numbers. No formation energy or thermal conductivity was compared. Those cases had ε∞ from VASP's finite field at one k-point, so the index and κ with our DFT code's ε∞ haven't been compared with measurements.", "properties": {"density": {"bar": "met", "least_change_taken_as_resolved": "12%"}, "Young's modulus": {"bar": "missed, with an error in a change of 21% (23% among films), against a bar of 11% and 64% for predicting no change", "least_change_taken_as_resolved": "26%"}, "refractive index": {"bar": "missed, with an error in a change of 4.1% among films, against a bar of 3.5% and 19% for predicting no change", "least_change_taken_as_resolved": "7%"}, "dielectric constant κ": {"bar": "missed, with an error in a change of 37% (45% among films), against a bar of 15% and 90% for predicting no change", "least_change_taken_as_resolved": "57%"}, "mean bond length": {"bar": "missed, with an error in a change of 2.7% among films, against a bar of 2% and 22% for predicting no change", "least_change_taken_as_resolved": "4%"}, "mean coordination number": {"bar": "missed, with an error in a change of 13% (15% among films), against a bar of 10% and 69% for predicting no change", "least_change_taken_as_resolved": "17%"}}}, "density_g_per_cm3": {"mean": 6.308, "standard_error": 0.066, "cells": 6}, "youngs_modulus_gpa": {"mean": 109.878, "standard_error": 4.0, "cells": 6}, "refractive_index": {"mean": 2.086, "standard_error": 0.011, "cells": 4}, "static_dielectric_constant": {"mean": 14.543, "standard_error": 0.802, "cells": 4}, "tauc_gap_ev": {"mean": 2.411, "standard_error": 0.044, "cells": 4}, "mean_coordination": {"mean": 5.597, "standard_error": 0.05, "cells": 6}, "mean_bond_length_angstrom": {"mean": 2.054, "standard_error": 0.006, "cells": 6}, "formation_energy_ev_per_atom": {"mean": -1.753, "standard_error": 0.006, "cells": 6}, "reuss_lower_bound_on_youngs_modulus_gpa": 99.214, "neighbours": {"Ge": {"O": {"number": 4.585, "median_distance_angstrom": 1.794}}, "In": {"O": {"number": 5.855, "median_distance_angstrom": 2.167}}, "O": {"Ge": {"number": 0.493, "median_distance_angstrom": 1.794}, "In": {"number": 0.953, "median_distance_angstrom": 2.167}, "Sn": {"number": 1.58, "median_distance_angstrom": 2.067}}, "Sn": {"O": {"number": 5.845, "median_distance_angstrom": 2.067}}}, "spectrum": {"note": "Near and below the gap it includes the defect states that so fast a quench leaves.", "photon_energy_ev": [1.4, 1.9, 2.4, 2.9, 3.4, 3.9, 4.4, 4.9, 5.4], "epsilon_2": [0.0, 0.0, 0.018, 0.131, 0.395, 0.737, 0.989, 1.263, 1.492]}, "notes_on_the_results": {"remarks": ["HSE06's highest filled and lowest empty levels at Γ, which may be a defect's, lie 2.53, 2.20, 2.13, 2.41 eV apart in the cells. It puts the six levels on each side of the gap 1.14 eV further apart, on average, than r²SCAN does.", "Tauc's line is fitted to the cells' mean r²SCAN spectrum of independent electrons, raised by that much, where α is 30,000 to 200,000 cm⁻¹. α first reaches 10,000 cm⁻¹ at 2.95 eV and 100,000 cm⁻¹ at 4.45 eV.", "The cells' own indices are 2.064, 2.079, 2.083, 2.118, and those cells' mean density is 6.285 g/cm³."]}, "run_times": ["r²SCAN response to a field in our DFT code, 4 runs (97 atoms): 27 to 36 s each on one H100."]}